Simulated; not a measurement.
{"material": "amorphous Sb₁₄Se₆₄Te₁₃S₉", "family": "infrared chalcogenide glasses", "design": {"base": "Se", "second": "S", "second_percent": 9, "third": "Te", "third_percent": 13, "fourth": "Sb", "fourth_percent": 14}, "nominal_atomic_percent": {"S": 9.0, "Sb": 14.0, "Se": 64.0, "Te": 13.0}, "method": "One cell of this glass. A learned potential (a NEP) made a melt of about 100 atoms at 1400 K. The DFT code then cooled it on r²SCAN+rVV10's own forces, from 1200 to 300 K at 14 K/ps under 0.3 GPa, at Γ, with large-core PAW datasets, a cutoff of 300 eV, a smearing of 0.15 eV, steps of 7 fs and a loose convergence of the electrons. It then relaxed the atoms and the volume at 0 K, with its usual datasets. One cell's values scatter about the glass's. The load was chosen to bring six trial glasses near their measured densities when a learned potential cooled them. So fast a quench leaves more disorder than a real glass has, and the composition may really crystallise or unmix. The DFT code calculated the cells in r²SCAN+rVV10 at Γ, without spin. A cell counts as relaxed if no force is over 0.15 eV/Å. A learned potential proposes how the ions follow a strain or a field, and directions in which it slides are pinned. That can leave one cell's modulus a fifth too high. The moduli are Voigt's averages, an upper bound. Neighbours are counted within 0.4 Å of the sum of their covalent radii but not across four-membered rings, and their means are over the atoms. The mean bond length averages each kind of bond's median. The formation energy is from the elements' crystals, in the same build and at the same cutoff but on their own k-meshes, with no correction. The electrons' responses are plain r²SCAN's. ε∞ and the Born charges are by perturbation theory, on a shifted 2×2×2 mesh. The spectrum is the DFT code's, of independent electrons on a 2×2×2 mesh, with the empty bands raised by HSE06's shift. Tauc's line is fitted where α is 100,000 to 400,000 per cm. The index is at 1550 nm, from that spectrum alone. The index leaves out the defects' absorption, below the Tauc gap or under 0.25 eV in r²SCAN. From that cut up to the foot of the range of Tauc's fit, or to 0.2 eV above the cut if that is higher, ε₂ is capped by a curve of Tauc's form, (1 − cut/E)², which is scaled to meet the spectrum there, so that ε₂ falls to zero with no step. That shape is a choice. The cut, and the share of ε₂ that the cap keeps, are the whole glass's. A nearly gapless cell's index can be a fifth from the others'. In plain r²SCAN this cell's gap is 1.04 eV at Γ, but 0.87 eV on the spectrum's mesh, so a gap at Γ overstates its band gap.", "check_against_measurements": "None of these values has been checked against measurements.", "atoms_in_the_cell": {"S": 9, "Sb": 14, "Se": 64, "Te": 13}, "density_g_per_cm3": 4.638, "youngs_modulus_gpa": null, "mean_coordination": 2.2, "mean_bond_length_angstrom": 2.508, "formation_energy_ev_per_atom": 0.015, "static_dielectric_constant": 14.36, "refractive_index": 3.05, "tauc_gap_ev": 1.186, "bulk_modulus_gpa": null, "shear_modulus_gpa": null, "electronic_dielectric_constant": 9.426, "hse06_gap_between_levels_at_gamma_ev": 1.468, "failures": [], "structure_relaxed_by_dft": {"cubic_cell_side_angstrom": 14.608, "positions_angstrom": {"S": [[10.619, 4.101, 6.806], [7.96, 7.225, 5.243], [12.496, 3.216, 2.107], [6.07, 7.964, 5.659], [5.58, 12.986, 2.123], [11.143, 9.012, 6.145], [8.249, 14.185, 0.064], [5.217, 10.391, 7.895], [0.063, 0.48, 11.941]], "Sb": [[7.994, 10.885, 10.639], [4.708, 0.794, 8.894], [1.692, 6.911, 6.094], [7.558, 8.496, 0.288], [5.802, 9.95, 4.129], [12.798, 7.868, 12.992], [8.765, 9.045, 6.75], [0.541, 1.296, 8.271], [0.54, 4.955, 2.001], [9.57, 12.036, 0.342], [13.444, 1.775, 0.337], [2.009, 13.501, 1.734], [11.106, 12.972, 7.848], [2.835, 10.917, 7.423]], "Se": [[13.914, 4.588, 8.308], [2.394, 14.146, 8.784], [4.701, 13.016, 13.585], [8.895, 0.05, 9.716], [11.261, 14.517, 9.916], [5.95, 3.773, 3.265], [11.446, 7.192, 9.507], [14.232, 10.871, 6.667], [2.273, 11.571, 3.468], [6.722, 4.912, 14.116], [9.004, 2.6, 1.7], [12.616, 3.224, 6.853], [10.502, 6.608, 1.31], [1.894, 6.96, 0.981], [0.449, 9.194, 9.935], [2.158, 3.233, 7.615], [12.245, 0.244, 5.293], [12.944, 6.131, 4.923], [7.347, 2.905, 12.747], [3.446, 13.488, 11.669], [11.681, 2.432, 13.015], [0.06, 2.317, 10.67], [11.135, 7.504, 4.474], [10.477, 10.539, 12.869], [4.22, 0.119, 2.506], [8.062, 13.368, 11.477], [12.471, 11.42, 3.586], [7.729, 1.644, 5.41], [9.523, 2.887, 8.397], [10.964, 12.99, 4.136], [0.118, 7.479, 4.073], [3.008, 9.093, 5.583], [5.957, 11.97, 9.3], [7.553, 13.984, 2.144], [3.49, 11.144, 14.361], [0.351, 9.263, 13.714], [4.532, 5.763, 8.422], [10.286, 4.074, 13.927], [7.413, 2.919, 7.397], [4.092, 2.164, 6.774], [3.523, 9.931, 12.312], [7.747, 12.28, 6.255], [10.456, 5.905, 12.375], [12.36, 11.184, 11.547], [5.356, 1.796, 12.468], [1.993, 0.351, 12.948], [11.755, 13.654, 0.386], [3.583, 5.864, 4.658], [14.326, 11.405, 12.793], [5.724, 8.341, 2.111], [12.775, 7.016, 0.852], [0.724, 0.725, 3.112], [2.618, 8.382, 9.594], [13.668, 12.474, 8.29], [10.18, 10.777, 9.046], [13.861, 8.893, 7.946], [3.018, 12.746, 5.404], [10.877, 1.917, 2.897], [8.326, 10.813, 4.353], [4.094, 2.676, 10.616], [7.25, 10.821, 13.884], [1.048, 3.206, 0.106], [7.434, 7.306, 10.422], [2.499, 5.967, 9.619]], "Te": [[8.252, 4.685, 3.026], [4.712, 7.789, 12.835], [6.24, 14.181, 5.569], [13.338, 11.839, 1.064], [2.609, 5.98, 13.334], [4.809, 4.344, 0.952], [6.139, 5.053, 10.258], [12.101, 4.855, 10.52], [2.425, 3.759, 3.794], [0.02, 14.079, 5.245], [14.494, 5.81, 11.849], [9.135, 6.684, 8.616], [9.769, 9.032, 1.967]]}}, "notes_on_the_results": {"why_null": "Values of youngs_modulus_gpa, bulk_modulus_gpa and shear_modulus_gpa that aren't known to be sound are left out."}, "run_times": ["melt and quench on a learned NEP in LAMMPS, and an anneal on PET-MAD-S 1.6, of which only 4 hot melts are used here, 6 runs (100 atoms): 1,184 to 1,299 s each on 4 vCPUs (AMD EPYC).", "r²SCAN+rVV10 dynamics in the DFT code, for one of a quench's four stages, 16 runs (100 atoms): 268 to 467 s each on one H100.", "r²SCAN+rVV10 relaxation, 4 runs (100 atoms): 133 to 267 s each on 8 vCPUs (AMD EPYC).", "r²SCAN optical spectrum and HSE06 levels in the DFT code, 4 runs (100 atoms): 145 to 491 s each on 16 vCPUs (AMD EPYC, Intel Xeon).", "r²SCAN+rVV10 elastic constants in the DFT code, with the ions' moves proposed by the learned potential PET-MAD-S 1.6, 4 runs (100 atoms): 206 to 735 s each on 16 vCPUs (Intel Xeon).", "r²SCAN response to a field in the DFT code, 4 runs (100 atoms): 23 to 25 s each on one H100.", "r²SCAN+rVV10 force constants in the DFT code, along moves proposed by the learned potential PET-MAD-S 1.6, 4 runs (100 atoms): 151 to 232 s each on 16 vCPUs (AMD EPYC, Intel Xeon)."]}